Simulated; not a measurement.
{"formula": "ZnF2", "space_group": "P4_2/mnm", "property": "band gap", "method": {"name": "HSE06, without phonons or spin–orbit coupling, but for the values that name the coupling", "program": "dft", "known_error": "In our tests on 19 halides to which it gave over 6 eV, HSE06 was 2 eV narrower than the measured gap on average."}, "structure": {"cell": {"a": 4.704, "c": 3.126}, "sites": [["Zn", "2a", 0, 0, 0], ["F", "4f", 0.3032, 0.3032, 0]], "relaxed_in": "r²SCAN", "starting_structure": "a measured one from the Crystallography Open Database"}, "values": {"band_gap_eV": 6.16, "gap_type": "indirect, but nearly direct", "valence_top_at": "R", "conduction_bottom_at": "Γ", "least_direct_gap_eV": 6.18, "least_direct_gap_at": "Γ", "band_gap_with_spin_orbit_eV": 6.15}, "measured": ["Measured: band gap 7.0 eV."], "ground_state": {"method": "r²SCAN", "program": "dft", "energy_above_hull_meV_per_atom": 0, "band_gap_eV": 4.28, "magnetic_order": "none"}, "notes_on_the_results": {"notes": ["The gap with spin–orbit coupling is HSE06's, less the 0.01 eV that the coupling takes from the gap in r²SCAN on this structure."]}, "run_times": {"this_property": ["HSE06 single point with band energies (6 atoms, 64 k-points, bands at 2 k-points): 20 s on 16 vCPUs (Intel Xeon).", "r²SCAN+SOC single point with band energies (6 atoms, 128 k-points, with a search for the band edges): 10 s on 16 vCPUs (AMD EPYC).", "Together these used 8.0 vCPU-minutes.", "Of these, the runs added for a study of the band edges with spin–orbit coupling used 2.7 vCPU-minutes."]}}